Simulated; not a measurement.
{"material": "A free film of polar orthorhombic (Pca2₁) ZrO2 with (110) faces, 8 layers of cations thick, at its crystal's own lattice, with 3 × (O added as a peroxide) on each face of the cell", "series": ["A free film of polar orthorhombic (Pca2₁) ZrO2 with (110) faces, 8 layers of cations thick, at its crystal's own lattice, with both faces ended alike. What changes is the ending.", "A free film of a compound in the phase polar orthorhombic (Pca2₁) with (110) faces, 8 layers of cations thick, at its crystal's own lattice, with 3 × (O added as a peroxide) on each face of the cell. What changes is the compound.", "A free film of ZrO2 with faces that come from the fluorite cube's {110}, 8 layers of cations thick, at its crystal's own lattice, with 3 × (O added as a peroxide) on each face of the cell. What changes is the phase and its face.", "A free film of polar orthorhombic (Pca2₁) ZrO2 with (110) faces, 8 layers of cations thick, at its crystal's own lattice, with n × (O added as a peroxide) on each face of the cell. What changes is the number n."], "method": "Plane-wave PAW DFT in VASP 6.6.1, with static nuclei and a 600 eV cutoff, on a neutral periodic film of Zr16O38 with 14 Å of vacuum and a dipole correction. It was cut from the crystal's r²SCAN+rVV10 structure (indexed on a cell of 5.273, 5.062 and 5.085 Å at 90.0°, 90.0° and 90.0°), with a face of 5.085 × 7.310 Å at 90.0°. Energies are on a 2×1 k-mesh that is shifted off Γ. Levels are on a 2×2 one with Γ, which can miss a band's edge, and so are HSE06's energies, as differences from r²SCAN+rVV10's. One-shot HSE06 is HSE06's energy and levels on r²SCAN+rVV10's orbitals, without self-consistency. There is no vibrational energy, substrate or electrode. The learned potential PET-MAD, with an electrostatic term of ours, relaxed 429 arrangements of a face on 1 cut of the crystal, with the inside held, and then 48 whole films. It also relaxed 15 starts made from the forms that like films take at another thickness or strain, in a smaller cell or in a like compound. With steps from PET-MAD, r²SCAN+rVV10 relaxed 3 structures, and this is the lowest that keeps the phase. The others ended +0.09 and +0.17 eV from it. No larger cell was searched, and no other phase unless this film or a like one fell into it. Every atom was free, with no symmetry. The other functionals' values are single points on that structure and on its crystal's. By our own marks, a film keeps its phase if at most a twentieth of its middle layers' bonds break, as few are new, and as vectors they lie within 0.35 Å of the crystal's on average. A bond that moves by over 1.2 Å counts as broken.", "known_errors": ["We have no measured energy for this sort of ending.", "The crystals' ionisation energies in HSE06, one-shot or self-consistent, against 9 from photoemission on oxides and GaN: 7% off on average (our mark is 10%), and 3 are too large in size; the changes between them are 71% off (mark 50%), and 24 of 27 go the right way. This missed our marks.", "A search with twice the effort, from another seed, found a lower form, by over 0.02 J/m², in 3 of 34 films with an ending or moved ions that keep their phase. The largest gain was 0.09 J/m², or 8% of their mean surface energy.", "The records give the forms so found, but a film with no such start may have missed as much.", "In PBEsol, Quantum ESPRESSO's energies for each area differ from VASP's by 1.1% on average, in 82 of our bare films.", "On average over the 319 of our bare ZrO2 films that had both, one-shot HSE06 differs from self-consistent HSE06 by 0.2% in the energy for each area, +0.05 eV (+0.6%) in the ionisation energy and +0.12 eV (+2.4%) in the gap."], "thickness_at_the_crystal's_density_nm": 1.46, "r²SCAN+rVV10_phase": "Of the 78 bonds that its middle has as cut, it has broken 0, and it has made 0 new. As vectors they lie 0.08 Å from the crystal's. The coordination there is 6.8. So it keeps its phase.", "energies": {"about": "The film's energy over that of its crystal and the gases, for the area of its two faces, so it's their mean. The cell takes up 3 O2, as free molecules at 0 K.", "surface_energy_J_per_m2": {"r²SCAN+rVV10": 2.334, "r²SCAN": 2.233, "PBEsol": 1.903, "LDA": 1.715, "one-shot HSE06": 2.262, "spread_as_percent_of_the_main_value": 27}, "the_compound's_usual_phase": "monoclinic (P2₁/c)", "the_film's_energy_over_that_phase's_crystal_and_the_gases_meV_per_cation": {"r²SCAN+rVV10": 711.7, "r²SCAN": 697.6, "PBEsol": 604.0, "LDA": 537.4, "one-shot HSE06": 718.3}, "its_own_crystal's_part_of_that_meV_per_cation": {"r²SCAN+rVV10": 34.8, "r²SCAN": 50.0, "PBEsol": 52.3, "LDA": 40.1, "one-shot HSE06": 62.4}, "coverage": "8.07 × (O added as a peroxide) per nm²", "energy_of_the_change_from_the_bare_film_eV": {"for": "each (O added as a peroxide)", "r²SCAN+rVV10": 0.347, "r²SCAN": 0.448, "PBEsol": 0.291, "LDA": -0.006, "one-shot HSE06": 0.565, "methods_agree_on_the_sign": "too close to tell"}}, "r²SCAN+rVV10_stress": {"about": "The film's stress beyond its crystal's, as the mean of its two faces. It's positive where a face would shrink, and x is along the cell's first axis.", "surface_stress_N_per_m": {"xx": -3.47, "yy": -1.23, "xy": 0.01}}, "r²SCAN+rVV10_polarisation": {"cations'_mean_shift_against_the_anions_along_x_y_and_the_normal_A": {"in_the_crystal": [-0.289, 0.0, 0.0], "in_the_film's_middle": [-0.282, 0.0, 0.0]}, "about_that_shift": "The film's is the crystal's, plus the mean change in each middle cation's offset from the centre of the 8 anions that are its nearest in the unstrained crystal.", "that_shift_in_the_middle_along_the_crystal's_as_percent_of_it": 97}, "levels_eV": {"the_top's_vacuum_over_the_bottom's": {"r²SCAN+rVV10": 0.0, "r²SCAN": 0.0, "PBEsol": 0.0, "LDA": 0.0}, "about_the_edges": "Against the vacuum beside each face. The film's own edges are its last filled and first empty levels, wherever in the film they lie. The crystal's edges are those of the bulk, placed by the mean potential at the middle layers' cations, so they leave out surface states and confinement.", "the_film's_own_edges": {"r²SCAN+rVV10": {"top": {"ionisation_energy": 7.22, "electron_affinity": 3.85}, "bottom": {"ionisation_energy": 7.22, "electron_affinity": 3.85}, "gap": 3.37}, "one-shot HSE06": {"top": {"ionisation_energy": 8.09, "electron_affinity": 3.31}, "bottom": {"ionisation_energy": 8.09, "electron_affinity": 3.31}, "gap": 4.78}}, "the_crystal's_edges": {"r²SCAN+rVV10": {"top": {"ionisation_energy": 8.09, "electron_affinity": 3.7}, "bottom": {"ionisation_energy": 8.09, "electron_affinity": 3.7}, "gap": 4.38}, "one-shot HSE06": {"top": {"ionisation_energy": 8.83, "electron_affinity": 3.22}, "bottom": {"ionisation_energy": 8.83, "electron_affinity": 3.22}, "gap": 5.61}}, "change_in_the_crystal's_ionisation_energy_from_the_bare_film_as_the_faces'_mean": {"r²SCAN+rVV10": 1.98, "one-shot HSE06": 1.98, "methods_agree_on_the_sign": "yes"}, "a_triplet's_energy_over_this_state_in_r²SCAN+rVV10": "about 3.3. "}, "r²SCAN+rVV10_structure": {"about": "Coordinations are Hoppe's effective ones, with their weighted bond lengths. An anion's charge is Bader's, with its hydrogens'. A face's anions are those down to 1.2 Å under its outer layer of cations.", "space_group_within_0.05_A": "P2_1", "its_cut_leaves_two_like_faces": true, "the_crystal": {"coordination": 6.8, "bond_A": 2.148, "bader_charge_e": 2.68, "anions": ["4 O on 3 cations at 2.12 Å, -1.33 e", "4 O on 4 cations at 2.19 Å, -1.35 e"]}, "layers_of_cations_from_the_top": {"coordination": [6.7, 6.9, 6.8, 6.7, 6.7, 6.8, 6.9, 6.7], "bond_A": [2.122, 2.147, 2.148, 2.147, 2.147, 2.148, 2.147, 2.122], "bader_charge_e": [2.61, 2.66, 2.68, 2.68, 2.68, 2.68, 2.66, 2.61]}, "spacings_between_them_A": [1.601, 2.046, 1.605, 2.046, 1.605, 2.046, 1.602], "their_changes_from_the_crystal's_percent": [0.0, -0.2, 0.2, -0.3, 0.3, -0.2, 0.1], "each_face's_anions_and_any_foreign_ones_inside": {"top": ["2 O on 3 cations at 2.07 Å, -1.31 e", "1 O of a peroxide on 1 cation at 2.06 Å, -0.52 e", "4 O of a peroxide on 2 cations at 2.21 Å, -0.66 e", "1 O of a peroxide on 3 cations at 2.18 Å, -0.80 e"], "bottom": ["2 O on 3 cations at 2.07 Å, -1.31 e", "1 O of a peroxide on 1 cation at 2.06 Å, -0.52 e", "4 O of a peroxide on 2 cations at 2.21 Å, -0.66 e", "1 O of a peroxide on 3 cations at 2.18 Å, -0.80 e"]}, "cell_A": [[5.085, 0.0, 0.0], [0.0, 7.31, 0.0], [0.0, 0.0, 29.3]], "fractional_positions": {"O": "0.9306 0.5946 0.7609; 0.8943 0.0337 0.7554; 0.4375 0.4269 0.7338; 0.4210 0.6228 0.7313; 0.0930 0.1306 0.7281; 0.9370 0.5089 0.7157; 0.5542 0.0048 0.6947; 0.0885 0.8115 0.6763; 0.9814 0.2765 0.6524; 0.6056 0.6783 0.6505; 0.4890 0.2997 0.6494; 0.1113 0.6032 0.6011; 0.4968 0.0007 0.5997; 0.9930 0.9870 0.5941; 0.6149 0.4867 0.5688; 0.1115 0.2797 0.5554; 0.5007 0.7807 0.5285; 0.6058 0.1593 0.5251; 0.9994 0.7587 0.5245; 0.4995 0.4864 0.4755; 0.1057 0.0856 0.4748; 0.0007 0.4643 0.4714; 0.6115 0.9653 0.4446; 0.1145 0.7583 0.4311; 0.4928 0.2581 0.4059; 0.9965 0.2442 0.4003; 0.6108 0.6420 0.3989; 0.9891 0.9452 0.3505; 0.1047 0.5661 0.3494; 0.4814 0.9688 0.3475; 0.5878 0.4335 0.3236; 0.0533 0.2400 0.3051; 0.4363 0.7359 0.2843; 0.5926 0.1142 0.2718; 0.9206 0.6223 0.2687; 0.9369 0.8181 0.2661; 0.3935 0.2113 0.2445; 0.4296 0.6508 0.2391", "Zr": "0.7651 0.7786 0.7161; 0.7322 0.2471 0.7122; 0.2605 0.5371 0.6657; 0.2374 0.0512 0.6533; 0.7431 0.2401 0.5913; 0.7506 0.7504 0.5881; 0.2474 0.0078 0.5364; 0.2475 0.5267 0.5334; 0.7474 0.7182 0.4666; 0.7472 0.2372 0.4636; 0.2505 0.4946 0.4119; 0.2430 0.0048 0.4087; 0.7373 0.1938 0.3466; 0.7601 0.7080 0.3343; 0.2320 0.9979 0.2877; 0.2647 0.4662 0.2839"}}, "run_times": ["a crystal's r²SCAN+rVV10 relaxation in VASP, with steps from PET-MAD, 2 runs (12 atoms): 274 to 1,361 s each on 16 vCPUs (AMD EPYC).", "a search of the faces with the learned potential PET-MAD, 5 runs (48 to 54 atoms): 100 to 183 s each on 16 vCPUs (AMD EPYC, Intel Xeon).", "a film's r²SCAN+rVV10 relaxation in VASP, with steps from PET-MAD, 4 runs (48 to 54 atoms): 347 to 1,883 s each on 16 vCPUs (AMD EPYC, Intel Xeon).", "relaxations with the learned potential PET-MAD, 6 runs (48 to 54 atoms): 34 to 105 s each on 8 vCPUs (AMD EPYC, Intel Xeon).", "a film's single points in VASP, in r²SCAN+rVV10, r²SCAN, PBEsol and the LDA, with Bader's charges by critic2, 2 runs (48 to 54 atoms): 791 to 955 s each on 16 vCPUs (AMD EPYC, Intel Xeon).", "a film's r²SCAN+rVV10 single point in VASP, as a triplet (54 atoms): 2,299 s on 16 vCPUs (AMD EPYC).", "a film's one-shot HSE06 single point in VASP, after one in r²SCAN+rVV10, 2 runs (48 to 54 atoms): 745 to 756 s each on 16 vCPUs (AMD EPYC).", "a crystal's single points in VASP, in r²SCAN+rVV10, r²SCAN, PBEsol and the LDA, with Bader's charges by critic2 (12 atoms): 159 s on 8 vCPUs (AMD EPYC).", "a crystal's one-shot HSE06 single point in VASP, after one in r²SCAN+rVV10, 3 runs (12 atoms): 171 to 278 s each on 8 vCPUs (AMD EPYC).", "a crystal's single points in VASP, in r²SCAN+rVV10, r²SCAN, PBEsol and the LDA, with Bader's charges by critic2, 2 runs (12 atoms): 179 to 240 s each on 16 vCPUs (AMD EPYC).", "a film's HSE06 single point in VASP, after one in r²SCAN+rVV10 (48 atoms): 3,651 s on 32 vCPUs (AMD EPYC).", "a crystal's HSE06 single point in VASP, after one in r²SCAN+rVV10 (12 atoms): 888 s on 32 vCPUs (AMD EPYC).", "a molecule's r²SCAN+rVV10 relaxation in VASP, with steps from PET-MAD, and its single points in the other functionals (2 atoms): 832 s on 16 vCPUs (AMD EPYC)."]}